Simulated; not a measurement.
{"formula": "AuSbAs2", "space_group": "C2/m", "property": "optical response and colour of a metal", "method": {"name": "r²SCAN", "program": "dft", "known_error": "In our tests on 21 metals, its reflectance near 633 nm missed the measured one by 4 percentage points in the median, but by 19 to 28 in copper, TiN and AuAl₂, and in an earlier test by 38 in VN."}, "notes": ["The spectrum is that of independent particles, without local fields or spin–orbit coupling. The free electrons' damping isn't calculated, but taken as 0.1 eV. The transitions between bands are smeared by 0.1 eV, and their lifetimes, which would smooth peaks and dips, are left out.", "A reflectance is a flat surface's at normal incidence, and the colour is that of its mirror reflection in daylight. They and ε are means over polarisations. The film is free-standing and has that mean ε, and the sunlight is AM1.5G. The sphere is far smaller than the wavelength, and a value for a range is a mean over photon energy.", "r²SCAN puts the filled d bands of Au too high, so any transitions from them begin too low, in a true metal by some tenths of an eV.", "The lowest plasmon is taken as the first energy at which ε₁ rises through zero with an ε₂ under 2, or under 5 if that zero is sharp. The strongest peak of energy loss can lie far higher. Over 8 eV ε₁ often grazes zero, so the plasmon can be many eV wide, and another zero could have counted. Its energy hasn't been tested against measurement."], "structure": {"cell": {"a": 11.829, "b": 3.642, "c": 4.488, "beta": 111.18}, "sites": [["Au", "2a", 0, 0, 0], ["Sb", "2d", 0, 0.5, 0.5], ["As", "4i", 0.2382, 0, 0.1718]], "relaxed_in": "r²SCAN", "starting_structure": "a calculated one from the Alexandria database"}, "values": {"unscreened_plasma_energy_of_free_electrons_eV": 6.88, "least_unscreened_plasma_energy_over_polarisations_eV": 5.88, "polarisation_of_plasmon_and_onset": "in the direction in which the crystal conducts best", "lowest_plasmon_eV": 17.24, "interband_onset_eV": null, "reflectance_percent": {"450 nm": 59, "550 nm": 62, "633 nm": 62, "650 nm": 63}, "permittivity_at_633_nm": {"ε1": -11, "ε2": 22}, "interband_ε2": {"0.5 eV": 29, "0.75 eV": 34, "1 eV": 38, "1.25 eV": 38, "1.5 eV": 27, "2 eV": 20, "3 eV": 15, "5 eV": 6.1}, "plasmonic_quality_−ε1/ε2_at_633_nm": 0.52, "colour_CIELAB": {"L*": 83, "a*": 0, "b*": 2, "C*": 2}, "sunlight_absorbed_by_an_opaque_piece_percent": 33, "daylight_through_a_10_nm_film_percent": 22, "width_of_hyperbolic_range_eV": 0.0, "absorption_of_a_small_sphere_in_water_um2_per_um3": {"400 to 700 nm": 12, "700 to 1350 nm": 4.5}, "mean_interband_ε2_from_800_to_2500_nm": 34}, "ground_state": {"method": "r²SCAN", "program": "dft", "energy_above_hull_meV_per_atom": 34, "magnetic_order": "none"}, "notes_on_the_results": {"notes": ["The free electrons' plasma energy is 6.88 eV (8.3 at 33° from a, 6.2 along b and 5.9 at 11° from c). The plasmon is given for light polarised in the direction in which the crystal conducts best. With the transitions between bands, the lowest plasmon lies at 17.24 eV, where that polarisation's ε₁ rises through zero and ε₂, with the free electrons' part, is 0.54.", "Up to 8 eV, the mean ε₂ of the transitions between bands has a local peak of 39 at 1.1 eV. For light polarised in the direction in which the crystal conducts best, the ε₂ of the transitions between bands is already over 1 at 0.3 eV, the lowest energy that is looked at, so no onset is given. A clear window, in which it stays under 1 just above the plasmon, is looked for only where the plasmon lies under 5 eV.", "At 633 nm, by axis, ε is −31 + 27i nearly perpendicular to the bc plane, −3.7 + 24i along b and 1.1 + 14i at 6° from c. Depending on the polarisation, the reflectance runs from 47 to 81%, a contrast of 34 points.", "The absorption of a small sphere of it in water has no strong, clear peak between 0.5 and 5 eV, but rises to 91 μm² per μm³ by 5 eV. The sphere's plasmon needs ε₁ near −3.5 and a small ε₂.", "From 1.91 eV to 3.44 eV, ε₁ is negative for one polarisation and positive for another. But to count as hyperbolic it has to be larger in size than ε₂ in both, and no such range is 0.05 eV wide. Within that stretch it comes nearest at 2.84 eV, where ε is −16 + 9.4i nearly perpendicular to the bc plane and 5.4 + 16i at 7° from c."]}, "run_times": {"this_property": ["r²SCAN single point with independent-particle optics (4 atoms, 648 k-points, 324-point k-mesh for the optics, 60 bands, k·p interpolation between the k-points): 88 s on 4 vCPUs (AMD EPYC)."]}}